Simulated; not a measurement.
{"formula": "Cu2MnZr8(PO4)12", "space_group": "P-1", "property": "orbital make-up of the electronic states", "method": {"name": "r²SCAN+U (U = 1.7 eV on Mn), with Löwdin's projections of the states", "program": "our DFT code", "known_error": "In our tests on eleven compounds of Cr to Ni, VASP's U, which acts on other orbitals than our DFT code's, gave the d states 1 to 9 points more of the valence edge, in one made the lowest empty state another band's, and moved the d states' centre up by up to 0.4 eV and the anion's p down by up to 0.6 in the five where those were compared, while another choice of orbitals often changes a share by 10 to 60% of itself."}, "notes": ["Our DFT code projects the states on free atoms' orbitals, made orthogonal by Löwdin's method, and our own script averages over energy, so counts and shares are approximate.", "A shell's centre is the mean energy of the middle 80% of its filled states, over all its element's atoms, and its marks are the means around their 10% and 90% points. Its count includes its share of the bonds, so a formally empty shell has one too.", "What a shell has below the lowest energy that is counted, as in the 2s bands of N, O and F, is left out, so its count can be short.", "Energies are from the valence-band top, and states are counted down to −12 eV. A shell may have gaps between its marks, so its centre is a mean and needn't be a level. Weight in a distant band can pull a mark far out, and the centre too.", "The U lowers the filled states of the shell that it acts on and raises the empty ones, so these figures depend on its size.", "The shares of the highest filled and the lowest empty state are means over any states that are degenerate with them. Those within 0.3 eV can differ, since a flatter band nearby can outweigh that state.", "The rest of the states lies in shells that aren't named, such as most elements' outer s, or in no orbital, as between the atoms. Most metals' empty p shells aren't projected on, so their neighbours' counts and shares take in part of that weight.", "The remaining notes are on the crystal's structure and ground state.", "r²SCAN binds monovalent Cu in oxides too weakly against divalent Cu and the metal, by about 0.1 eV for each Cu atom in our test against measurement. So it makes Cu₂O unstable against CuO and Cu, though the real one is stable.", "In our tests on oxides of divalent Mn or Ni, the gap in r²SCAN with a U was mostly too narrow, by up to 1.8 eV.", "r²SCAN+U can choose the wrong magnetic order, or give one to a crystal that really has none."], "caution": "The crystal's structure or ground state is in some doubt; see the notes after the results.", "structure": {"cell": {"a": 8.932, "b": 8.975, "c": 15.485, "alpha": 89.89, "beta": 106.75, "gamma": 120.16}, "sites": [["Cu", "2i", 0.44, 0.1653, 0.6652], ["Mn", "1a", 0, 0, 0], ["Zr", "2i", 0.1283, 0.8367, 0.4259], ["Zr", "2i", 0.1489, 0.3707, 0.93], ["Zr", "2i", 0.3618, 0.3968, 0.3176], ["Zr", "2i", 0.3616, 0.909, 0.8204], ["P", "2i", 0.0354, 0.5115, 0.267], ["P", "2i", 0.0338, 0.0234, 0.7751], ["P", "2i", 0.2436, 0.7763, 0.0178], ["P", "2i", 0.249, 0.2619, 0.516], ["P", "2i", 0.4515, 0.3569, 0.1226], ["P", "2i", 0.4605, 0.8716, 0.6212], ["O", "2i", -0.0064, 0.8738, 0.2995], ["O", "2i", 0.0006, 0.3954, 0.8136], ["O", "2i", 0.052, 0.1055, 0.8693], ["O", "2i", 0.0605, 0.6084, 0.3552], ["O", "2i", 0.0798, 0.7916, 0.0222], ["O", "2i", 0.0997, 0.2808, 0.5331], ["O", "2i", 0.1298, 0.1647, 0.2478], ["O", "2i", 0.129, 0.6749, 0.7527], ["O", "2i", 0.1852, 0.5831, 1.0002], ["O", "2i", 0.1898, 0.0709, 0.495], ["O", "2i", 0.2109, 0.5135, 0.275], ["O", "2i", 0.2118, 0.0275, 0.786], ["O", "2i", 0.2653, 0.273, 0.0426], ["O", "2i", 0.2847, 0.8006, 0.5403], ["O", "2i", 0.3011, 0.8654, 0.9396], ["O", "2i", 0.3077, 0.3582, 0.4397], ["O", "2i", 0.3722, 0.9856, 0.3984], ["O", "2i", 0.3936, 0.5025, 0.909], ["O", "2i", 0.3991, 0.8613, 0.1088], ["O", "2i", 0.4175, 0.3441, 0.6082], ["O", "2i", 0.4403, 0.4454, 0.2022], ["O", "2i", 0.4395, 0.9627, 0.7004], ["O", "2i", 0.4882, 0.2122, 0.1482], ["O", "2i", 0.4863, 0.7227, 0.6524]], "relaxed_in": "r²SCAN+U (U = 1.7 eV on Mn)", "starting_structure": "a calculated one from the Materials Project"}, "values": {"filled_shells": {"Cu 3d": {"electrons_per_atom": 9.7, "centre_eV": -0.48, "lower_mark_eV": -1.6, "upper_mark_eV": -0.1}, "Mn 3d": {"electrons_per_atom": 5.1, "centre_eV": -4.28, "lower_mark_eV": -6.1, "upper_mark_eV": -2.6}, "Zr 4d": {"electrons_per_atom": 1.7, "centre_eV": -5.94, "lower_mark_eV": -9.3, "upper_mark_eV": -3.2}, "P 3p": {"electrons_per_atom": 1.0, "centre_eV": -7.1, "lower_mark_eV": -8.1, "upper_mark_eV": -4.4}, "O 2p": {"electrons_per_atom": 5.0, "centre_eV": -4.8, "lower_mark_eV": -8.3, "upper_mark_eV": -2.5}}, "shares_within_0.3_eV_of_the_valence_band_top_percent": {"Cu 3d": 73, "O 2p": 11, "Zr 4d": 1, "the rest": 14}, "shares_within_0.3_eV_of_the_conduction_band_bottom_percent": {"Zr 4d": 56, "Mn 3d": 26, "O 2p": 6, "P 3p": 2, "the rest": 11}, "shares_of_the_highest_filled_state_percent": {"Cu 3d": 73, "O 2p": 12, "Zr 4d": 1, "the rest": 14}, "shares_of_the_lowest_empty_state_percent": {"Zr 4d": 52, "Mn 3d": 30, "O 2p": 6, "P 3p": 1, "the rest": 11}, "other_spins_edge_below_the_valence_band_top_eV": 0.0, "other_spins_edge_above_the_conduction_band_bottom_eV": 0.3, "top_and_bottom_have_opposite_spins": true}, "ground_state": {"method": "r²SCAN+U", "program": "our DFT code", "energy_above_hull_meV_per_atom": 12, "magnetic_order": "ferromagnetic", "kind_of_order_is_decided_in_this_method": false}, "notes_on_the_results": {"notes": ["The remaining notes are on the crystal's structure and ground state.", "The magnetic order is undecided, since the lowest states are too close to rank with confidence. The spins lie 8.9 Å or more apart and hardly couple, so they would be paramagnetic at all but the lowest temperatures."]}, "run_times": {"this_property": ["Our DFT code, r²SCAN+U single point with density of states (71 atoms, 48 k-points, 256-point k-mesh for the density of states, spin-polarised): 34 min on 16 vCPUs (Intel Xeon)."]}}